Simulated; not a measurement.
{"formula": "HfZn2", "space_group": "Fd-3m", "property": "magnetic order and moments", "units": {"net spin moment": "μB per formula unit", "spin moment of Hf": "μB"}, "notes": ["An atom's calculated moment is the spin within a sphere whose radius is about 0.4 of its shortest bond. That isn't what is measured: in an ionic crystal it leaves out part of the ion's spin, a tenth in one test. So no difference from a measured moment is worked out.", "The measured volume is a single paper's, mostly at room temperature, and other papers' can differ from it by 1 or 2%.", "A hybrid's magnetic order is among a few collinear orders from r²SCAN's search.", "A ground state's net spin moment is of the spins alone.", "A ground state's spin moment of Hf is of the spin within an atomic sphere.", "A ground state's magnetic order is among collinear orders.", "The starting structure is a measured one from the Crystallography Open Database, with 6 atoms in the primitive cell.", "Each ground state has the lowest of a few collinear magnetic orders, which needn't be the real crystal's.", "A method without structure_from relaxed the crystal itself. Its time sums all of its runs on this crystal, with any search of magnetic orders. A method with structure_from starts from that ground state, whose runs its time leaves out, and so does one with relaxed_again_from, which then relaxes the crystal by its own method. Runs on elements and free atoms, which many crystals share, are mostly left out too. Machines differ, so like runs' times can differ severalfold. K-points are counted before symmetry."], "calculated": {"the local density approximation": [{"method": "LDA", "program": "our DFT code", "qualified_as": {"magnetic order": "undecided"}, "values": {"magnetic order": "ferromagnetic", "net spin moment": 0.19, "spin moment of Hf": 0.1}, "volume_above_measured_percent": -7.1, "vCPU_hours": 0.3, "longest_run": "Our DFT code, LDA single point (12 atoms, 216 k-points, spin-polarised, light settings): 57 s on 4 vCPUs (Intel Xeon)"}], "GGAs": [{"method": "AM05", "program": "VASP 6.6.1", "values": {"magnetic order": "ferromagnetic", "net spin moment": 0.47, "spin moment of Hf": 0.25}, "volume_above_measured_percent": -3.8}, {"method": "BLYP", "program": "our DFT code", "values": {"magnetic order": "ferromagnetic", "net spin moment": 0.56, "spin moment of Hf": 0.34}, "volume_above_measured_percent": 5.8, "vCPU_hours": 0.8, "longest_run": "Our DFT code, BLYP single point (12 atoms, 216 k-points, spin-polarised, light settings): 59 s on 4 vCPUs (Intel Xeon)"}, {"method": "PBE", "program": "our DFT code", "values": {"magnetic order": "ferromagnetic", "net spin moment": 0.76, "spin moment of Hf": 0.43}, "volume_above_measured_percent": 1.2, "vCPU_hours": 1.4, "longest_run": "Our DFT code, PBE single point (12 atoms, 216 k-points, spin-polarised, light settings): 98 s on 4 vCPUs (Intel Xeon)"}, {"method": "PBEsol", "program": "our DFT code", "values": {"magnetic order": "ferromagnetic", "net spin moment": 0.61, "spin moment of Hf": 0.34}, "volume_above_measured_percent": -3.5, "vCPU_hours": 0.67, "longest_run": "Our DFT code, PBEsol single point (12 atoms, 512 k-points, spin-polarised): 77 s on 4 vCPUs (Intel Xeon)"}, {"method": "revPBE", "program": "our DFT code", "values": {"magnetic order": "ferromagnetic", "net spin moment": 0.83, "spin moment of Hf": 0.48}, "volume_above_measured_percent": 3.5, "vCPU_hours": 1.4, "longest_run": "Our DFT code, revPBE single point (12 atoms, 216 k-points, spin-polarised, light settings): 1.7 min on 4 vCPUs (Intel Xeon)"}, {"method": "RPBE", "program": "our DFT code", "values": {"magnetic order": "ferromagnetic", "net spin moment": 0.85, "spin moment of Hf": 0.5}, "volume_above_measured_percent": 4.4, "vCPU_hours": 1.5, "longest_run": "Our DFT code, RPBE single point (12 atoms, 216 k-points, spin-polarised, light settings): 93 s on 4 vCPUs (Intel Xeon)"}], "GGAs with dispersion forces": [{"method": "BEEF-vdW", "program": "VASP 6.6.1", "values": {"magnetic order": "ferromagnetic", "net spin moment": 0.74, "spin moment of Hf": 0.42}, "volume_above_measured_percent": 2.2}, {"method": "optB86b-vdW", "program": "VASP 6.6.1", "values": {"magnetic order": "ferromagnetic", "net spin moment": 0.66, "spin moment of Hf": 0.36}, "volume_above_measured_percent": -1.8}, {"method": "optB88-vdW", "program": "VASP 6.6.1", "values": {"magnetic order": "ferromagnetic", "net spin moment": 0.7, "spin moment of Hf": 0.4}, "volume_above_measured_percent": -0.1}, {"method": "PBE+D3", "program": "our DFT code", "values": {"magnetic order": "ferromagnetic", "net spin moment": 0.75, "spin moment of Hf": 0.42}, "volume_above_measured_percent": -2.8, "vCPU_hours": 1.0, "longest_run": "Our DFT code, PBE+D3 single point (12 atoms, 216 k-points, spin-polarised, light settings): 3.0 min on 4 vCPUs (Intel Xeon)"}, {"method": "rev-vdW-DF2", "program": "VASP 6.6.1", "values": {"magnetic order": "ferromagnetic", "net spin moment": 0.64, "spin moment of Hf": 0.35}, "volume_above_measured_percent": -1.4}, {"method": "revPBE+D3", "program": "our DFT code", "values": {"magnetic order": "ferromagnetic", "net spin moment": 0.8, "spin moment of Hf": 0.45}, "volume_above_measured_percent": -4.1, "vCPU_hours": 1.8, "longest_run": "Our DFT code, revPBE+D3 relaxation (24 atoms, 108 k-points, spin-polarised, 6 steps): 2.7 min on 16 vCPUs (AMD EPYC)"}, {"method": "rVV10", "program": "VASP 6.6.1", "values": {"magnetic order": "ferromagnetic", "net spin moment": 0.59, "spin moment of Hf": 0.32}, "volume_above_measured_percent": 2.1}, {"method": "vdW-DF-cx", "program": "VASP 6.6.1", "values": {"magnetic order": "ferromagnetic", "net spin moment": 0.65, "spin moment of Hf": 0.35}, "volume_above_measured_percent": -3.2}, {"method": "vdW-DF2", "program": "VASP 6.6.1", "values": {"magnetic order": "ferromagnetic", "net spin moment": 0.59, "spin moment of Hf": 0.33}, "volume_above_measured_percent": 8.3}, {"method": "vdW-DF3-opt2", "program": "VASP 6.6.1", "values": {"magnetic order": "ferromagnetic", "net spin moment": 0.63, "spin moment of Hf": 0.34}, "volume_above_measured_percent": -1.8}], "meta-GGAs": [{"method": "LAK", "program": "VASP 6.6.1", "values": {"magnetic order": "ferromagnetic", "net spin moment": 1.07, "spin moment of Hf": 0.65}, "volume_above_measured_percent": 3.3}, {"method": "MS2", "program": "VASP 6.6.1", "notes": ["In our tests on magnetic metals, MS2's runs in VASP on one structure settled in states up to 0.17 eV per atom apart."], "values": {"magnetic order": "ferromagnetic", "net spin moment": 0.7, "spin moment of Hf": 0.38}, "volume_above_measured_percent": -4.4}, {"method": "revTPSS", "program": "VASP 6.6.1", "values": {"magnetic order": "ferromagnetic", "net spin moment": 0.6, "spin moment of Hf": 0.32}, "volume_above_measured_percent": -3.9}, {"method": "r²SCAN", "program": "our DFT code", "values": {"magnetic order": "ferromagnetic", "net spin moment": 1.03, "spin moment of Hf": 0.61}, "volume_above_measured_percent": -1.4, "vCPU_hours": 1.9, "longest_run": "Our DFT code, r²SCAN relaxation (24 atoms, 108 k-points, spin-polarised, 6 steps): 2.8 min on 16 vCPUs (AMD EPYC)"}, {"method": "r²SCAN", "program": "VASP 6.6.1", "values": {"magnetic order": "ferromagnetic", "net spin moment": 1.07, "spin moment of Hf": 0.62}, "volume_above_measured_percent": -1.5}, {"method": "r²SCAN+D3", "program": "our DFT code", "values": {"magnetic order": "ferromagnetic", "net spin moment": 1.03, "spin moment of Hf": 0.6}, "volume_above_measured_percent": -3.1, "vCPU_hours": 2.1, "longest_run": "Our DFT code, r²SCAN+D3 relaxation (24 atoms, 108 k-points, spin-polarised, 6 steps): 3.7 min on 16 vCPUs (AMD EPYC)"}, {"method": "r²SCAN+D4", "program": "our DFT code", "values": {"magnetic order": "ferromagnetic", "net spin moment": 1.03, "spin moment of Hf": 0.6}, "volume_above_measured_percent": -2.1, "vCPU_hours": 1.9, "longest_run": "Our DFT code, r²SCAN+D4 relaxation (24 atoms, 108 k-points, spin-polarised, 6 steps): 3.0 min on 16 vCPUs (AMD EPYC)"}, {"method": "r²SCAN+rVV10", "program": "our DFT code", "values": {"magnetic order": "ferromagnetic", "net spin moment": 1.03, "spin moment of Hf": 0.6}, "volume_above_measured_percent": -2.6, "vCPU_hours": 2.3, "longest_run": "Our DFT code, r²SCAN+rVV10 relaxation (24 atoms, 108 k-points, spin-polarised, 6 steps): 2.6 min on 16 vCPUs (AMD EPYC)"}], "hybrid functionals": [{"method": "B3LYP", "program": "our DFT code", "qualified_as": {"magnetic order": "undecided"}, "notes": ["In a magnetic alloy or element, B3LYP has several states of the d orbitals, and one of lower symmetry may lie below this one. In our tests in HSE06 one did in four of eight such metals, by 0.04 to 0.21 eV per atom. Opposed spins can themselves lower the symmetry and reach such a state, so the difference between the two orders may be off by as much."], "values": {"magnetic order": "ferromagnetic", "net spin moment": 0.97, "spin moment of Hf": 0.57}, "volume_above_measured_percent": 4.3, "vCPU_hours": 8.2, "longest_run": "Our DFT code, B3LYP relaxation (12 atoms, 64 k-points, spin-polarised, 6 steps): 15 min on 16 vCPUs (Intel Xeon)"}, {"method": "HSE06", "program": "our DFT code", "qualified_as": {"magnetic order": "its energy against the other sort of order wasn't established"}, "values": {"magnetic order": "ferromagnetic", "net spin moment": 1.22, "spin moment of Hf": 0.68}, "volume_above_measured_percent": 1.8, "vCPU_hours": 7.3, "longest_run": "Our DFT code, HSE06 relaxation (12 atoms, 64 k-points, spin-polarised, 5 steps): 12 min on 16 vCPUs (Intel Xeon)"}, {"method": "HSE06+D3", "program": "our DFT code", "qualified_as": {"magnetic order": "its energy against the other sort of order wasn't established"}, "values": {"magnetic order": "ferromagnetic", "net spin moment": 1.12, "spin moment of Hf": 0.62}, "volume_above_measured_percent": -3.7, "vCPU_hours": 6.7, "longest_run": "Our DFT code, HSE06+D3 relaxation (12 atoms, 64 k-points, spin-polarised, 5 steps): 8.2 min on 16 vCPUs (AMD EPYC)"}, {"method": "HSEsol", "program": "our DFT code", "qualified_as": {"magnetic order": "its energy against the other sort of order wasn't established"}, "values": {"magnetic order": "ferromagnetic", "net spin moment": 1.06, "spin moment of Hf": 0.59}, "volume_above_measured_percent": -1.8, "vCPU_hours": 6.3, "longest_run": "Our DFT code, HSEsol relaxation (12 atoms, 64 k-points, spin-polarised, 6 steps): 9.7 min on 16 vCPUs (AMD EPYC)"}, {"method": "PBE0", "program": "our DFT code", "qualified_as": {"magnetic order": "undecided"}, "notes": ["In a magnetic alloy or element, PBE0 has several states of the d orbitals, and one of lower symmetry may lie below this one. In our tests in HSE06 one did in four of eight such metals, by 0.04 to 0.21 eV per atom. Opposed spins can themselves lower the symmetry and reach such a state, so the difference between the two orders may be off by as much."], "values": {"magnetic order": "ferromagnetic", "net spin moment": 0.97, "spin moment of Hf": 0.57}, "volume_above_measured_percent": 1.1, "vCPU_hours": 7.3, "longest_run": "Our DFT code, PBE0 relaxation (12 atoms, 64 k-points, spin-polarised, 5 steps): 13 min on 16 vCPUs (AMD EPYC)"}, {"method": "r²SCAN0", "program": "our DFT code", "qualified_as": {"magnetic order": "its energy against the other sort of order wasn't established"}, "values": {"magnetic order": "ferromagnetic", "net spin moment": 1.25, "spin moment of Hf": 0.7}, "volume_above_measured_percent": -0.1, "vCPU_hours": 9.9, "longest_run": "Our DFT code, r²SCAN0 relaxation (12 atoms, 64 k-points, spin-polarised, 5 steps): 18 min on 16 vCPUs (AMD EPYC)"}, {"method": "r²SCANh", "program": "our DFT code", "qualified_as": {"magnetic order": "undecided"}, "notes": ["In a magnetic alloy or element, r²SCANh has several states of the d orbitals, and one of lower symmetry may lie below this one. In our tests in HSE06 one did in four of eight such metals, by 0.04 to 0.21 eV per atom. Opposed spins can themselves lower the symmetry and reach such a state, so the difference between the two orders may be off by as much."], "values": {"magnetic order": "ferromagnetic", "net spin moment": 1.25, "spin moment of Hf": 0.69}, "volume_above_measured_percent": -0.7, "vCPU_hours": 5.3, "longest_run": "Our DFT code, r²SCANh relaxation (12 atoms, 64 k-points, spin-polarised, 4 steps): 5.1 min on 16 vCPUs (AMD EPYC)"}]}, "without_a_value": [{"methods": ["SCAN in VASP", "OFR2 in VASP"], "why": "It gave no result. The electrons settled in another state when the bands were calculated."}]}